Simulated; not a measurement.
{"formula": "Ba(AsF6)(BF4)", "space_group": "Pnma", "property": "relaxed structure and formation energy", "method": {"name": "r²SCAN", "program": "dft", "known_error": "On oxides and halides in our tests, it missed measured formation enthalpies by 0.07 eV per atom and volumes by 1% on average. Its competing phases and elements may have used any of our builds. Put on one zero, their energies agreed within 0.13 meV per atom in nine of ten, but about one magnetic run in fifty ended in another state."}, "notes": ["A learned potential took the relaxation's first steps, and DFT finished it. No distortion of lower symmetry was looked for, except any that an order of spins or orbitals brings, so the crystal may be unstable against one.", "The hull is built from a list of measured and predicted phases of these elements, in the same method. Most of those were relaxed by a learned potential and then loosely by DFT, which in a few left the potential's cell as it was.", "A label such as F1 counts that element's sites, in the structure's order.", "Our list of phases has no other structure of this formula, so none was compared.", "The gap of a halide in r²SCAN is typically 25 to 35% too narrow, by our tests."], "structure": {"cell": {"a": 10.519, "b": 6.346, "c": 11.949}, "sites": [["Ba", "4c", 0.2372, 0.25, 0.1105], ["B", "4c", 0.3602, 0.25, 0.4281], ["As", "4c", 0.4818, 0.25, 0.8009], ["F", "4c", 0.0773, 0.25, 0.815], ["F", "4c", 0.3245, 0.25, 0.3153], ["F", "4c", 0.3864, 0.25, 0.9202], ["F", "4c", 0.4927, 0.25, 0.4353], ["F", "8d", 0.0757, 0.0552, 0.6368], ["F", "8d", 0.115, 0.5555, 0.2427], ["F", "8d", 0.1888, 0.571, 0.9807]], "relaxed_in": "r²SCAN", "before_relaxation": {"source": "a calculated one from the Materials Project", "space_group": "Pnma", "cell": {"a": 10.706, "b": 6.492, "c": 12.134}, "sites": [["Ba", "4c", 0.2351, 0.25, 0.1107], ["B", "4c", 0.3584, 0.25, 0.4285], ["As", "4c", 0.4827, 0.25, 0.8008], ["F", "4c", 0.0761, 0.25, 0.8167], ["F", "4c", 0.3143, 0.25, 0.3186], ["F", "4c", 0.3895, 0.25, 0.9223], ["F", "4c", 0.4904, 0.25, 0.4283], ["F", "8d", 0.0779, 0.0555, 0.6384], ["F", "8d", 0.1155, 0.5567, 0.2437], ["F", "8d", 0.186, 0.5732, 0.984]]}}, "values": {"formation_energy_eV_per_atom": -3.077, "energy_above_hull_meV_per_atom": 0, "cohesive_energy_eV_per_atom": 4.61, "band_gap_eV": 6.57, "gap_is_direct": true, "least_direct_gap_eV": 6.57, "density_g_per_cm3": 3.44, "volume_Å3_per_atom": 15.34, "magnetic_order": "none", "dimensions_of_bonding": 3, "is_polar": false, "nearest_neighbours_Å": {"B–F": 1.4, "As–F": 1.71, "Ba–F": 2.61}, "neighbours": {"Ba": "9 F at 2.61 to 2.81 Å", "B": "4 F at 1.40 Å", "As": "6 F (1 at 1.71, 1 at 1.74 and 4 at 1.75 Å) [AsF₆ octahedron]", "F1": "1 As at 1.71 Å", "F2, F4 and F7": "1 B at 1.40 Å and 1 Ba at 2.61 to 2.63 Å", "F3, F5 and F6": "1 As at 1.74 to 1.75 Å and 1 Ba at 2.76 to 2.81 Å"}, "lowest_mixture_of_other_formulas": [{"formula": "Ba(AsF6)2", "space_group": "C2", "share_of_atoms": 0.577, "formation_energy_eV_per_atom": -2.735, "structure_is_by_analogy": true}, {"formula": "Ba(BF4)2", "space_group": "C2/m", "share_of_atoms": 0.423, "formation_energy_eV_per_atom": -3.502, "structure_is_from": "the Materials Project"}], "energy_above_that_mixture_meV_per_atom": -18}, "notes_on_the_results": {"notes": ["Through its 9 F, Ba shares corners with 4 B and 5 As. Through its 4 F, B shares corners with 4 Ba. Through its 6 F, As shares corners with 5 Ba.", "The formation energy is relative to bcc Ba, α-rhombohedral B, black As (not its usual form) and F₂ molecules.", "The relaxed crystal is itself among the listed phases, one from the Materials Project, and the Materials Project or the COD lists a sample in its space group.", "No moments survive from a start with parallel spins.", "The band gap is direct, at Γ."]}, "run_times": {"relaxation_and_ground_state": ["The learned potential PET-MAD, first guess at the structure, which DFT may not use (52 atoms): 15 s on 4 vCPUs (Intel Xeon).", "r²SCAN single point (52 atoms, 12 k-points, spin-polarised): 35 s on 4 vCPUs (AMD EPYC).", "r²SCAN single point (52 atoms, 54 k-points): 16 s on 16 vCPUs (AMD EPYC).", "r²SCAN relaxation (52 atoms, 12 k-points, 6 steps): 1.9 min on 4 vCPUs (Intel Xeon Platinum 8259CL).", "r²SCAN single point with band energies, 2 runs (52 atoms, 12 k-points): 32 s (bands at 4 k-points) and 91 s (bands at 47 k-points) on 4 vCPUs.", "Together these used 23 vCPU-minutes."]}}